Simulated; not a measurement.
{"formula": "LaYNi2", "space_group": "Pmc2_1", "property": "optical response and colour of a metal", "method": {"name": "r²SCAN", "program": "dft", "known_error": "In our tests on 21 metals, its reflectance near 633 nm missed the measured one by 4 percentage points in the median, but by 19 to 28 in copper, TiN and AuAl₂, and in an earlier test by 38 in VN."}, "notes": ["The spectrum is that of independent particles, without local fields or spin–orbit coupling. The free electrons' damping isn't calculated, but taken as 0.1 eV. The transitions between bands are smeared by 0.1 eV, and their lifetimes, which would smooth peaks and dips, are left out.", "A reflectance is a flat surface's at normal incidence, and the colour is that of its mirror reflection in daylight. They and ε are means over polarisations. The film is free-standing and has that mean ε, and the sunlight is AM1.5G. The sphere is far smaller than the wavelength, and a value for a range is a mean over photon energy.", "r²SCAN misplaces the f levels of La, so the transitions from or to them are unreliable.", "The lowest plasmon is taken as the first energy at which ε₁ rises through zero with an ε₂ under 2, or under 5 if that zero is sharp. The strongest peak of energy loss can lie far higher. Over 8 eV ε₁ often grazes zero, so the plasmon can be many eV wide, and another zero could have counted. Its energy hasn't been tested against measurement."], "values": {"unscreened_plasma_energy_of_free_electrons_eV": 2.78, "least_unscreened_plasma_energy_over_polarisations_eV": 2.34, "polarisation_of_plasmon_and_onset": "along a", "lowest_plasmon_eV": 12.21, "interband_onset_eV": null, "reflectance_percent": {"450 nm": 55, "550 nm": 55, "633 nm": 55, "650 nm": 55}, "permittivity_at_633_nm": {"ε1": -0.45, "ε2": 21}, "interband_ε2": {"0.5 eV": 83, "0.75 eV": 48, "1 eV": 35, "1.25 eV": 31, "1.5 eV": 26, "2 eV": 21, "3 eV": 13, "5 eV": 5.9}, "plasmonic_quality_−ε1/ε2_at_633_nm": 0.02, "colour_CIELAB": {"L*": 79, "a*": 0, "b*": 0, "C*": 0}, "sunlight_absorbed_by_an_opaque_piece_percent": 40, "daylight_through_a_10_nm_film_percent": 22, "width_of_hyperbolic_range_eV": 0.0, "absorption_of_a_small_sphere_in_water_um2_per_um3": {"400 to 700 nm": 15, "700 to 1350 nm": 5.1}, "mean_interband_ε2_from_800_to_2500_nm": 40}, "structure": {"cell": {"a": 4.372, "b": 5.444, "c": 7.133}, "sites": [["La", "2a", 0, 0.1204, 0], ["Y", "2b", 0.5, 0.3834, 0.363], ["Ni", "2a", 0, 0.3839, 0.6414], ["Ni", "2b", 0.5, 0.1364, 0.7156]], "relaxed_in": "r²SCAN", "starting_structure": "a guess, made by putting other elements into another crystal's structure, and relaxing or resizing it with learned potentials"}, "ground_state": {"method": "r²SCAN", "program": "dft", "energy_above_hull_meV_per_atom": 21, "magnetic_order": "none"}, "notes_on_the_results": {"notes": ["The free electrons' plasma energy is 2.78 eV (3.0 along a, 2.3 along b and 2.9 along c). The plasmon is given for light polarised along a, where the crystal conducts best. With the transitions between bands, the lowest plasmon lies at 12.21 eV, where that polarisation's ε₁ rises through zero and ε₂, with the free electrons' part, is 0.83.", "For light polarised along a, the ε₂ of the transitions between bands is already over 1 at 0.3 eV, the lowest energy that is looked at, so no onset is given. A clear window, in which it stays under 1 just above the plasmon, is looked for only where the plasmon lies under 5 eV.", "At 633 nm, by axis, ε is −1.6 + 17i along a, 3.8 + 26i along b and −3.5 + 21i along c. Depending on the polarisation, it reflects 53% along a, 56% along b and 58% along c, a contrast of 5 points.", "The absorption of a small sphere of it in water has no strong, clear peak between 0.5 and 5 eV, but rises to 89 μm² per μm³ by 5 eV. The sphere's plasmon needs ε₁ near −3.5 and a small ε₂.", "From 0.88 eV to 2.13 eV, ε₁ is negative for one polarisation and positive for another, and that is the widest of several such stretches. But to count as hyperbolic it has to be larger in size than ε₂ in both, and no such range is 0.05 eV wide. Within that stretch it comes nearest at 1.80 eV, where ε is −3.3 + 17i along a, 4.3 + 23i along b and −4.0 + 24i along c."]}, "run_times": {"this_property": ["r²SCAN single point with independent-particle optics (8 atoms, 320 k-points, 80-point k-mesh for the optics, 162 bands, k·p interpolation between the k-points): 98 s on 4 vCPUs (Intel Xeon)."]}}